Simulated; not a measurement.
{"formula": "BaMnB2O5", "space_group": "P2_1/c", "property": "band gap", "method": {"name": "HSE06, without phonons or spin–orbit coupling", "program": "dft", "known_error": "We have no test on such salts of divalent manganese, and in our tests on ten ionic halides without moments, to which it gave 4 to 6 eV, HSE06 was 1.1 to 2.6 eV narrower than the measured band gap."}, "notes": ["Excitations within a partly filled d shell can absorb light far below this gap.", "Coordinates of k are in the reciprocal axes of the conventional cell.", "The remaining notes are on the crystal's structure and ground state.", "r²SCAN+U can choose the wrong magnetic order, or give one to a crystal that really has none."], "values": {"band_gap_eV": 4.27, "gap_type": "indirect, but nearly direct", "valence_top_at": "zone-boundary point k = (0.5, 0.5, 0)", "conduction_bottom_at": "Γ", "least_direct_gap_eV": 4.3, "least_direct_gap_at": "Γ", "sizes_of_the_largest_moments_within_atomic_spheres_μB": {"Mn": 4.14}}, "structure": {"cell": {"a": 8.295, "b": 8.669, "c": 6.522, "beta": 92.75}, "sites": [["Ba", "4e", 0.1494, 0.0804, 0.2241], ["Mn", "4e", 0.4682, 0.6882, 0.4704], ["B", "4e", 0.1792, 0.7171, 0.1461], ["B", "4e", 0.2954, 0.0509, 0.6986], ["O", "4e", 0.0456, 0.7019, 0.5942], ["O", "4e", 0.1737, 0.5538, 0.1231], ["O", "4e", 0.3232, 0.7184, 0.719], ["O", "4e", 0.3304, 0.1693, 0.5727], ["O", "4e", 0.3606, 0.0298, 0.8908]], "relaxed_in": "r²SCAN+U (U = 1.7 eV on Mn)", "starting_structure": "a calculated one from the Materials Cloud three-dimensional crystals database, as copied in the data set Massive Atomic Diversity"}, "ground_state": {"method": "r²SCAN+U", "program": "dft", "energy_above_hull_meV_per_atom": 0, "band_gap_eV": 3.24, "magnetic_order": "antiferromagnetic"}, "run_times": {"this_property": ["HSE06 single point with band energies (36 atoms, 12 k-points, bands at 1 k-point, spin-polarised): 6.5 min on 16 vCPUs (AMD EPYC)."]}}